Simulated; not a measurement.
{"formula": "PuNiAs", "space_group": "P6_3/mmc", "property": "Bader charges", "method": {"name": "r²SCAN, with Bader's analysis of the density", "program": "our DFT code", "known_error": "In our tests on over 100 crystals, our DFT code's and VASP's mean charges of an element differed by 0.01 e in the median, and by about 0.3 e at most, in perchlorates, where our DFT code's match a calculation with all the electrons."}, "notes": ["A Bader charge is not an oxidation state: in a salt it's usually smaller, and in an alloy it also counts how the atoms share the space.", "Our own script averages the atoms' charges, and gives any maximum of the density on a bond between two like atoms of a non-metal or metalloid to those atoms.", "Electrons between the atoms, as in an electride, count as an atom's unless the density has a maximum there.", "The values leave out spin–orbit coupling.", "The remaining notes are on the crystal's structure and ground state.", "A partly filled 5f shell has several states in r²SCAN, and a calculation can end in one that is up to 0.1 eV per atom above the lowest, with another gap and another ranking of the magnetic orders. In our tests, r²SCAN's volumes for metals with moments on plutonium ran from 6% too small to 10% too large.", "The ground state's moments on plutonium are the spins alone, without the orbital moments that spin–orbit coupling brings. The real moments on plutonium, and their order, may be quite different, and in many such metals they vanish.", "DFT can miss strong correlation in the 5f bands of plutonium, so the real states at the Fermi level may be quite different.", "r²SCAN can give a metal moments that are too large, or that the real one lacks, and can choose the wrong order."], "caution": "The crystal's structure or ground state is in some doubt; see the notes after the results.", "structure": {"cell": {"a": 4.081, "c": 7.823}, "sites": [["Pu", "2a", 0, 0, 0], ["Ni", "2c", "1/3", "2/3", 0.25], ["As", "2d", "1/3", "2/3", 0.75]], "relaxed_in": "r²SCAN", "starting_structure": "a calculated one from the Open Quantum Materials Database"}, "values": {"mean_charges_e": {"Pu": 1.43, "Ni": -0.37, "As": -1.06}, "mean_basin_volumes_Å3": {"Pu": 20.5, "Ni": 14.8, "As": 21.2}}, "ground_state": {"method": "r²SCAN", "program": "our DFT code", "energy_above_hull_meV_per_atom": 0, "magnetic_order": "ferrimagnetic"}, "notes_on_the_results": {"notes": ["The remaining notes are on the crystal's structure and ground state.", "Learned potentials relaxed some other structures of this formula and put them higher, and DFT didn't calculate them, so one may still be lower.", "Spin–orbit coupling takes the ground state's density of states at the Fermi level from 0.36 to 1.75 per eV per atom. So large a change may come from a sharp peak, and is then unreliable."]}, "run_times": {"this_property": ["Our DFT code, r²SCAN single point with Bader charges (6 atoms, 1,008 k-points, spin-polarised): 1.9 min on 4 vCPUs (Intel Xeon)."]}}